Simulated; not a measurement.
{"formula": "SnTe", "space_group": "Fm-3m", "property": "the optical frequencies, with the atoms that move in each", "method": {"name": "lattice dynamics at Γ, starting from the crystal as relaxed in vdW-DF-cx", "program": "VASP 6.6.1", "run_in": "vdW-DF-cx", "as_run": ["VASP calculated the vibrations at Γ from displacements in vdW-DF-cx, for the relaxed crystal."], "in_general": "The harmonic frequencies at the zone centre of the primitive cell are calculated in the ground state's own method and magnetic order, for a metal or an insulator. They leave out the longitudinal shift, anharmonicity and the rest of the zone, so they can't show that a crystal is stable. Against 15 or more crystals' measurements, r²SCAN's and HSE06's highest frequency was typically 2 or 3% off, more if soft. Our DFT code gives the force constants, or VASP the forces on displaced atoms, from which our own scripts take them. The scripts impose the crystal's symmetry and the acoustic sum rule, and find the modes."}, "notes": ["VASP calculated the vibrations at Γ from displacements in vdW-DF-cx, for the relaxed crystal."], "structure": {"cell": {"a": 6.311}, "sites": [["Sn", "4a", 0, 0, 0], ["Te", "4b", 0.5, 0.5, 0.5]], "relaxed_in": "vdW-DF-cx", "starting_structure": "a measured one from the Crystallography Open Database"}, "values": {"lowest_optical_vibration_at_Γ_in_cm⁻¹": 32, "highest_vibration_at_Γ_without_the_longitudinal_shift_in_cm⁻¹": 32}, "notes_on_the_results": {"notes": ["Optical vibrations at Γ in cm⁻¹: 32 (×3). Its kinetic energy is 52% Sn and 48% Te.", "Each element's frequency in cm⁻¹, if one of its atoms moved in every primitive cell, all in step, with the other atoms held, as a root mean square over sites and directions: Sn 23 and Te 22. The root mean square of all the frequencies at Γ, with the three acoustic ones as zero, is 23 cm⁻¹."]}, "run_times": {"this_calculation": ["VASP, vdW-DF-cx forces in one displaced cell for Γ phonons, 2 runs (2 atoms, 15×15×15 k-mesh): 69 to 77 s each on 16 vCPUs (AMD EPYC)."]}}